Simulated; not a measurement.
{"formula": "WO3", "space_group": "P-1", "property": "quasiparticle band gap", "method": {"name": "G₀W₀ from r²SCAN, without phonons or spin–orbit coupling, but for the values that name the coupling", "program": "dft", "known_error": "In our tests on 47 oxides of early transition metals, G₀W₀ from r²SCAN was nearly always too wide: by 0.3 eV on average against ten band gaps, and by 1.2 against 37 edges of absorption. With Ti, V or Cr that is probably partly because our basis is incomplete."}, "notes": ["For the gap with spin–orbit coupling, each band edge is moved as the coupling moves it in r²SCAN.", "Excitons absorb light below this gap: by some tens of meV in a covalent semiconductor, by up to several tenths of an eV in an oxide, and by 1 to 4 eV where molecular ions or separate groups, such as NO₂⁻ or VO₄³⁻, hold them.", "The DFT code gives the quasiparticle levels, and our own scripts extrapolate them in plane waves and k-points and interpolate them onto a denser mesh of k-points.", "Coordinates of k are in the reciprocal axes of the conventional cell."], "values": {"band_gap_eV": 3.21, "gap_type": "direct, or nearly so", "valence_top_at": "Γ", "conduction_bottom_at": "Γ", "least_direct_gap_eV": 3.21, "numerical_error_eV": 0.07, "quasiparticle_weight_at_valence_top": 0.73, "quasiparticle_weight_at_conduction_bottom": 0.79, "gap_between_the_same_states_in_r²SCAN_eV": 2.11, "gap_between_the_same_states_with_bare_exchange_eV": 11.4, "band_gap_with_spin_orbit_eV": 3.16, "least_direct_gap_with_spin_orbit_eV": 3.16}, "measured": ["Measured: band gap 2.6 eV (δ (triclinic), before transition to ε phase near -40 C).", "Measured: band gap 2.75 eV (triclinic delta)."], "structure": {"cell": {"a": 7.361, "b": 7.525, "c": 7.734, "alpha": 89.02, "beta": 89.31, "gamma": 89.33}, "sites": [["W", "2i", 0.2429, 0.022, 0.284], ["W", "2i", 0.2488, 0.5244, 0.2167], ["W", "2i", 0.2514, 0.5292, 0.7192], ["W", "2i", 0.257, 0.0267, 0.7815], ["O", "2i", -0.0001, 0.9667, 0.2828], ["O", "2i", 0.0019, 0.4663, 0.7805], ["O", "2i", 0.2178, 0.5351, 0.4947], ["O", "2i", 0.2154, 0.0342, 1.0052], ["O", "2i", 0.2169, 0.2586, 0.276], ["O", "2i", 0.214, 0.7588, 0.7693], ["O", "2i", 0.2855, 0.7589, 0.2246], ["O", "2i", 0.2835, 0.2585, 0.731], ["O", "2i", 0.2823, 0.488, 0.9947], ["O", "2i", 0.2843, 0.9871, 0.5054], ["O", "2i", 0.4979, 0.4655, 0.282], ["O", "2i", 0.4996, 0.0331, 0.2153]], "relaxed_in": "r²SCAN", "starting_structure": "a measured one from the Crystallography Open Database"}, "ground_state": {"method": "r²SCAN", "program": "dft", "energy_above_hull_meV_per_atom": 0, "band_gap_eV": 2.11, "band_gap_with_spin_orbit_eV": 2.06, "magnetic_order": "none"}, "notes_on_the_results": {"notes": ["Other k-points, in another valley or along a flat band, lie so near an edge in energy that whether the gap is direct is too close to tell. Taken at face value, the valence band is 0.01 eV lower at the zone-boundary point k = (0, 0, 0.5) than at Γ, and the conduction band is 0.01 eV higher at the zone-boundary point k = (0, 0, 0.5) than at Γ.", "On 16 k-points, with the screening and the empty bands cut off at 100 eV, G₀W₀'s gap is an unconverged 2.97 eV. Extrapolating the mesh, from 8 and 16 points, changes that by +0.02 eV. Extrapolating the basis, by runs with harder PAW files and cutoffs of up to 260 eV on a coarser mesh, and by a remainder that is fitted to higher cutoffs in small cells, changes it by +0.21 eV. The numerical error is about ±0.07 eV, mostly from the basis."]}, "run_times": {"this_property": ["G₀W₀@r²SCAN quasiparticle energies with their ground state, 2 runs (32 atoms): 44 s (2×2×2 k-mesh, 1,101 bands, 100 eV screening cutoff) and 57 s (2 k-points, 2,245 bands, 165 eV screening cutoff) on 16 vCPUs.", "G₀W₀@r²SCAN quasiparticle energies with their ground state, 2 runs (32 atoms): 3.0 min (2 k-points, 4,261 bands, 260 eV screening cutoff) and 3.2 min (16 k-points, 1,101 bands, 100 eV screening cutoff) on 60 vCPUs (Intel Xeon).", "G₀W₀@r²SCAN quasiparticle energies with their ground state, 2 runs (32 atoms, 2 k-points): 29 s (1,101 bands, 100 eV screening cutoff) and 70 s (1,230 bands, 105 eV screening cutoff) on 4 vCPUs (AMD EPYC).", "r²SCAN+SOC single point with band energies (32 atoms, 3×3×3 k-mesh, with a search for the band edges over many further k-points): 26 s on 16 vCPUs (AMD EPYC).", "Together these used 6.8 vCPU-hours."]}}